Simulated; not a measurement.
{"formula": "Tl2Cr2USe6", "space_group": "C2/m", "property": "magnetic ground state among collinear orders", "method": {"name": "r²SCAN+rVV10", "program": "dft", "known_error": "On compounds of Ce, Yb and the actinides in our tests, it told rightly whether a magnet has a net moment or is an antiferromagnet in 29 of 41, and gave moments to 30 of 43 that have no magnetic order. Its competing phases and elements may have used any of our builds. Put on one zero, their energies agreed within 0.13 meV per atom in nine of ten, but about one magnetic run in fifty ended in another state."}, "notes": ["The moments are spins alone, and a site's is that within a sphere whose radius is about 0.4 of its atom's shortest bond.", "A label such as Se1 counts that element's sites, in the structure's order.", "The values with spin–orbit coupling rest on a further run, with no atom moved and the spins started along c. All the others leave it out. A small change in an actinide's spin doesn't show that the coupling matters little.", "A partly filled 5f shell has several states in r²SCAN, and a calculation can end in one that is up to 0.1 eV per atom above the lowest, with another gap and another ranking of the magnetic orders.", "The moments on uranium are the spins alone, without the orbital moment, which opposes the spin and is usually as large or larger. The real moments on uranium, and their order, may be quite different, or they may vanish.", "r²SCAN puts the filled 5f levels of uranium too high and the empty ones too low, so the real gap may be much wider than r²SCAN's."], "caution": "Some of these results are doubtful; see the notes after them.", "values": {"magnetic_order": "ferromagnetic", "kind_of_order_is_decided_in_this_method": true, "net_moment_μB_per_formula_unit": 8.0, "magnetisation_T": 0.32, "site_moments_μB": {"Cr": 2.97, "U": 2.0, "Se1": -0.11, "Se2": -0.1}, "with_spin_orbit": {"sizes_of_spin_moments_μB": {"Cr": 2.98, "U": 1.84}, "net_spin_moment_μB_per_formula_unit": 7.89}, "without_it_on_the_same_k_points": {"sizes_of_spin_moments_μB": {"Cr": 2.97, "U": 2.0}, "net_spin_moment_μB_per_formula_unit": 8.0}, "list_of_orders": [{"order": "parallel spins", "energy_meV_per_magnetic_atom": 0}, {"order": "spins opposed in none of the Cr–Cr pairs at 3.79 Å and half at 8.01 Å", "energy_meV_per_magnetic_atom": 1.5}, {"order": "spins opposed in none of the Cr–Cr pairs at 3.79 Å and all at 8.01 Å", "energy_meV_per_magnetic_atom": 2.9}, {"order": "spins opposed in all of the Cr–Cr pairs at 3.79 Å and all at 8.01 Å", "energy_meV_per_magnetic_atom": 23}, {"order": "Cr opposed to U", "energy_meV_per_magnetic_atom": 67}]}, "structure": {"cell": {"a": 6.538, "b": 11.518, "c": 8.007, "beta": 104.69}, "sites": [["Tl", "4g", 0, 0.1562, 0], ["Cr", "4h", 0, 0.3331, 0.5], ["U", "2c", 0, 0, 0.5], ["Se", "4i", 0.3055, 0, 0.3085], ["Se", "8j", 0.2383, 0.1806, 0.6914]], "relaxed_in": "r²SCAN+rVV10", "starting_structure": "a calculated one from the Alexandria database"}, "ground_state": {"method": "r²SCAN+rVV10", "program": "dft", "energy_above_hull_meV_per_atom": 29}, "notes_on_the_results": {"notes": ["By their coarse meshes of k-points, the list's energies can be several meV off.", "This is the lowest state found from 18 collinear starts. The list's distances and energies, per Cr or U atom, are from rougher runs with fewer k-points, on the structure relaxed from parallel spins. With the two compared states relaxed and with the full k-points, the best other state of short period (spins opposed in none of the pairs at 3.79 Å and all at 8.01 Å) lies 3.0 meV per Cr or U atom higher. An order that turns over less often, as with two layers up and two down, or unevenly, as with one spin in four, lies closer to parallel spins, at +1.5 meV per Cr or U atom with the full k-points, but isn't counted as the best other state. The list leaves out further states, from +24 up."]}}